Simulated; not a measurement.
{"formula": "Mg3ZnO4", "space_group": "Cm", "property": "point defect", "of": {"defect": "Al on Zn's site"}, "method": {"name": "HSE06 supercell at one k-point, with the atoms held where r²SCAN left them after a search in PBEsol, and corrected for its size", "program": "VASP 6.6.1, with our DFT code for the band gap and the permittivities, and pydefect 0.10.1 for the correction", "known_error": "Twenty donors' levels were 0.13 eV from measured ones on average, but the eight deeper than 0.1 eV were 0.3 off and the worst 1.2."}, "notes": ["Charges from +1 to −1 were calculated, in a supercell of 72 atoms whose images lie 9.8 Å apart. There, at one mean-value k-point, away from Γ, VASP relaxed eight defect structures with PBEsol, and then, with r²SCAN, the best at each charge that the defect held. A relaxation stops, often at its first step in the second functional, once it is predicted to gain under 4 meV more in the first or 8 meV in the second, and that gain is counted. One that runs out of steps may have up to 50 meV left. The size correction (after Kumagai and Oba) uses a static permittivity of 5.9 to 7.2 by axis.", "A DX centre isn't ruled out, since the search has missed that deep state of charge −1 in other such donors. Only the nearest neighbours are listed, so longer bonds may be left out.", "The remaining notes are on the crystal's structure and ground state.", "The gap in r²SCAN is typically 20 to 30% too narrow, by our tests."], "caution": "Some of these results are doubtful; see the notes after them.", "structure": {"cell": {"a": 11.656, "b": 3.274, "c": 5.655, "beta": 119}, "sites": [["Mg", "2a", 0, 0, 0], ["Mg", "2a", 0.2488, 0, 0.915], ["Mg", "2a", 0.498, 0, 0.5028], ["Zn", "2a", 0.7461, 0, 0.4172], ["O", "2a", 0.0554, 0, 0.723], ["O", "2a", 0.3032, 0, 0.3046], ["O", "2a", 0.5503, 0, 0.2197], ["O", "2a", 0.8053, 0, 0.8086]], "relaxed_in": "r²SCAN", "starting_structure": "an ordered model of a disordered alloy, made by putting other elements into a structure from the Materials Project or the Crystallography Open Database and relaxing it with the learned potential PET-OMat"}, "values": {"host_band_gap_eV": 4.32, "stable_charges": [1, 0], "transition_levels": [{"charges": "+1/0", "above_valence_band_eV": 4.21, "below_conduction_band_eV": 0.11, "kind": "shallow donor"}]}, "ground_state": {"method": "r²SCAN", "program": "our DFT code", "energy_above_hull_meV_per_atom": 82, "magnetic_order": "none"}, "notes_on_the_results": {"notes": ["VASP then ran HSE06 on two of the defect's structures and on the perfect cell, with the atoms held. Those are the states that were stable in r²SCAN or might become so, and the hybrid hasn't tested any other charge. The valence-band top is the perfect cell's highest level, moved by r²SCAN's step from its k-point to the true top, and the gap of 4.3 eV is HSE06's by our DFT code.", "As the Fermi level rises through the gap, the defect's charge goes from +1 to 0. (+1/0) is shallow: no deeper state of its electron was found, and a hydrogen-like model with a calculated band mass of 0.33 free-electron masses binds it by roughly 0.11 eV. No negative state was found to be stable in the gap.", "Counting from the valence-band top, the study from r²SCAN's energies, in the same gap, has (+1/0) shallow, about 0.11 eV from the conduction-band bottom by a hydrogen-like model.", "At a charge of +1, it has 4 O at 1.80 Å, where Zn had 4 O at 1.99 Å.", "In HSE06 some of the charge is in a band at a charge of 0, so that state is left out.", "These further numbers aren't settled. A state at a charge of 0 isn't counted, since some of the charge is in a band. If it is counted, then by HSE06's own states, at +1 and 0, (+1/0) lies 0.18 eV inside the conduction band. The energy of so spread an electron depends on the cell. At its one k-point, the perfect crystal's lowest empty level lies 0.69 eV above the conduction-band bottom, and the electron gains up to 0.15 eV by exchange with itself.", "A shallow level's depth isn't the hybrid's own, since the model takes its mass and permittivity from the study in r²SCAN. HSE06 often makes so wide a gap too narrow, by a few tenths of an eV or, in the widest, by over 2 eV, so levels may lie further from one edge or both than is given, and one just inside the true gap may be missed.", "The remaining notes are on the crystal's structure and ground state.", "Another structure of this formula, one from the Materials Project in space group Pm-3m, lies 60 meV per atom below the crystal."]}, "run_times": {"this_property": ["Our DFT code, r²SCAN single point (8 atoms, 96 k-points): 5 s on 4 vCPUs (AMD EPYC).", "Our DFT code, HSE06 single point (8 atoms, 48 k-points): 14 s on 16 vCPUs (AMD EPYC).", "Our DFT code, r²SCAN single point with band energies (8 atoms, 225 k-points, bands at 4 k-points): 7 s on 4 vCPUs (AMD EPYC).", "Our DFT code, r²SCAN DFPT Γ-point phonons, permittivity and Born charges with their ground state (8 atoms, 96 k-points, further k-points of its own for the field's response): 18 s on 16 vCPUs (Intel Xeon).", "pydefect, finite-size charge corrections, 8 runs: 2 to 3 s each on 4 vCPUs, summing to 21 s.", "Its runs, timed or not, include those on the perfect crystal, and the semilocal search for the defect's structures."]}}